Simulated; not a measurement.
{"formula": "Sc11Nb3O24", "space_group": "P1", "property": "infrared spectrum", "method": {"name": "r²SCAN, from the harmonic vibrations at Γ and the Born charges", "program": "dft", "known_error": "In our tests of r²SCAN on 200 measured infrared and Raman lines of 41 crystals, half of the frequencies were within 1.6% and nine in ten within 7%, soft ones worst, but no intensity was compared with a measurement."}, "notes": ["By symmetry, the optical modes are 111A, seen in both Raman and infrared spectra.", "Only a few kinds of bond are examined in naming a mode's motion, so it may also stretch others.", "The lines are at their harmonic, transverse frequencies. Stability away from Γ wasn't calculated. Intensities are areas, averaged over directions and for a mole of the formula as it's written. A relative one has the largest as 100. Only the main shares of the kinetic energy are given.", "The remaining notes are on the crystal's structure and ground state.", "In a wide-gap oxide of Ti, V, Nb, Ta, Mo or W, the gap in r²SCAN is typically 0 to 15% below the measured edge of absorption, by our tests."], "values": {"infrared_active_lines": 111, "strongest_line_cm-1": 351, "its_intensity_km_per_mol": 2757, "total_intensity_km_per_mol": 49963, "highest_polar_longitudinal_frequency_cm-1": 810, "lines": [{"frequency_cm-1": 66, "symmetry": "A", "relative_intensity": 5, "raman_active": true, "kinetic_energy": "Sc 41%, O 36%, Nb 23%"}, {"frequency_cm-1": 74, "symmetry": "A", "relative_intensity": 2, "raman_active": true, "kinetic_energy": "Sc 52%, O 34%"}, {"frequency_cm-1": 81, "symmetry": "A", "relative_intensity": 4, "raman_active": true, "kinetic_energy": "Sc 56%, O 30%"}, {"frequency_cm-1": 120, "symmetry": "A", "relative_intensity": 17, "raman_active": true, "kinetic_energy": "O 44%, Nb 29%, Sc 28%"}, {"frequency_cm-1": 132, "symmetry": "A", "relative_intensity": 4, "raman_active": true, "kinetic_energy": "Sc 37%, Nb 36%, O 28%"}, {"frequency_cm-1": 138, "symmetry": "A", "relative_intensity": 10, "raman_active": true, "kinetic_energy": "O 40%, Sc 39%, Nb 21%"}, {"frequency_cm-1": 142, "symmetry": "A", "relative_intensity": 30, "raman_active": true, "kinetic_energy": "Sc 45%, O 33%, Nb 22%"}, {"frequency_cm-1": 146, "symmetry": "A", "relative_intensity": 28, "raman_active": true, "kinetic_energy": "Sc 45%, O 44%"}, {"frequency_cm-1": 152, "symmetry": "A", "relative_intensity": 15, "raman_active": true, "kinetic_energy": "Sc 67%, O 24%"}, {"frequency_cm-1": 157, "symmetry": "A", "relative_intensity": 6, "raman_active": true, "kinetic_energy": "Sc 68%, O 28%"}, {"frequency_cm-1": 162, "symmetry": "A", "relative_intensity": 6, "raman_active": true, "kinetic_energy": "Nb 35%, O 34%, Sc 31%"}, {"frequency_cm-1": 166, "symmetry": "A", "relative_intensity": 8, "raman_active": true, "kinetic_energy": "Nb 40%, Sc 40%, O 20%"}, {"frequency_cm-1": 172, "symmetry": "A", "relative_intensity": 5, "raman_active": true, "kinetic_energy": "O 38%, Sc 37%, Nb 25%"}, {"frequency_cm-1": 178, "symmetry": "A", "relative_intensity": 7, "raman_active": true, "kinetic_energy": "Sc 51%, O 35%"}, {"frequency_cm-1": 187, "symmetry": "A", "relative_intensity": 17, "raman_active": true, "kinetic_energy": "Nb 36%, O 33%, Sc 31%"}, {"frequency_cm-1": 187, "symmetry": "A", "relative_intensity": 18, "raman_active": true, "kinetic_energy": "Sc 41%, O 34%, Nb 25%"}, {"frequency_cm-1": 192, "symmetry": "A", "relative_intensity": 17, "raman_active": true, "kinetic_energy": "Sc 59%, O 34%"}, {"frequency_cm-1": 195, "symmetry": "A", "relative_intensity": 9, "raman_active": true, "kinetic_energy": "Sc 59%, O 27%"}, {"frequency_cm-1": 199, "symmetry": "A", "relative_intensity": 19, "raman_active": true, "kinetic_energy": "Sc 51%, O 26%, Nb 23%"}, {"frequency_cm-1": 203, "symmetry": "A", "relative_intensity": 9, "raman_active": true, "kinetic_energy": "Sc 41%, Nb 35%, O 25%"}, {"frequency_cm-1": 205, "symmetry": "A", "relative_intensity": 4, "raman_active": true, "kinetic_energy": "Sc 56%, O 28%, Nb 17%"}, {"frequency_cm-1": 213, "symmetry": "A", "relative_intensity": 1, "raman_active": true, "kinetic_energy": "Sc 80%, O 18%"}, {"frequency_cm-1": 216, "symmetry": "A", "relative_intensity": 0, "raman_active": true, "kinetic_energy": "Sc 66%, O 27%"}, {"frequency_cm-1": 219, "symmetry": "A", "relative_intensity": 2, "raman_active": true, "kinetic_energy": "Sc 60%, O 29%"}, {"frequency_cm-1": 231, "symmetry": "A", "relative_intensity": 4, "raman_active": true, "kinetic_energy": "Sc 58%, O 33%"}, {"frequency_cm-1": 234, "symmetry": "A", "relative_intensity": 4, "raman_active": true, "kinetic_energy": "O 51%, Sc 42%"}, {"frequency_cm-1": 236, "symmetry": "A", "relative_intensity": 11, "raman_active": true, "kinetic_energy": "Sc 52%, O 40%"}, {"frequency_cm-1": 241, "symmetry": "A", "relative_intensity": 10, "raman_active": true, "kinetic_energy": "Sc 56%, O 41%"}, {"frequency_cm-1": 245, "symmetry": "A", "relative_intensity": 12, "raman_active": true, "kinetic_energy": "Sc 49%, O 40%"}, {"frequency_cm-1": 248, "symmetry": "A", "relative_intensity": 6, "raman_active": true, "kinetic_energy": "Sc 60%, O 35%"}, {"frequency_cm-1": 254, "symmetry": "A", "relative_intensity": 27, "raman_active": true, "kinetic_energy": "Sc 57%, O 38%"}, {"frequency_cm-1": 259, "symmetry": "A", "relative_intensity": 45, "raman_active": true, "kinetic_energy": "Sc 54%, O 36%"}, {"frequency_cm-1": 261, "symmetry": "A", "relative_intensity": 2, "raman_active": true, "kinetic_energy": "Sc 63%, O 34%"}, {"frequency_cm-1": 264, "symmetry": "A", "relative_intensity": 37, "raman_active": true, "kinetic_energy": "Sc 54%, O 40%"}, {"frequency_cm-1": 267, "symmetry": "A", "relative_intensity": 21, "raman_active": true, "kinetic_energy": "O 43%, Sc 43%"}, {"frequency_cm-1": 274, "symmetry": "A", "relative_intensity": 40, "raman_active": true, "kinetic_energy": "O 58%, Sc 35%"}, {"frequency_cm-1": 283, "symmetry": "A", "relative_intensity": 18, "raman_active": true, "kinetic_energy": "O 55%, Sc 41%"}, {"frequency_cm-1": 289, "symmetry": "A", "relative_intensity": 15, "raman_active": true, "kinetic_energy": "O 55%, Sc 44%"}, {"frequency_cm-1": 292, "symmetry": "A", "relative_intensity": 21, "raman_active": true, "kinetic_energy": "O 60%, Sc 34%", "motion": "stretches Sc–O"}, {"frequency_cm-1": 293, "symmetry": "A", "relative_intensity": 15, "raman_active": true, "kinetic_energy": "O 58%, Sc 37%"}, {"frequency_cm-1": 305, "symmetry": "A", "relative_intensity": 50, "raman_active": true, "kinetic_energy": "O 57%, Sc 34%"}, {"frequency_cm-1": 308, "symmetry": "A", "relative_intensity": 24, "raman_active": true, "kinetic_energy": "O 61%, Sc 34%", "motion": "stretches Sc–O"}, {"frequency_cm-1": 310, "symmetry": "A", "relative_intensity": 10, "raman_active": true, "kinetic_energy": "O 56%, Sc 37%", "motion": "stretches Sc–O"}, {"frequency_cm-1": 320, "symmetry": "A", "relative_intensity": 16, "raman_active": true, "kinetic_energy": "O 60%, Sc 34%", "motion": "stretches Sc–O"}, {"frequency_cm-1": 323, "symmetry": "A", "relative_intensity": 23, "raman_active": true, "kinetic_energy": "O 50%, Sc 42%", "motion": "stretches Sc–O"}, {"frequency_cm-1": 330, "symmetry": "A", "relative_intensity": 5, "raman_active": true, "kinetic_energy": "O 73%, Sc 23%", "motion": "stretches Sc–O"}, {"frequency_cm-1": 332, "symmetry": "A", "relative_intensity": 25, "raman_active": true, "kinetic_energy": "O 58%, Sc 39%", "motion": "stretches Sc–O"}, {"frequency_cm-1": 335, "symmetry": "A", "relative_intensity": 30, "raman_active": true, "kinetic_energy": "O 60%, Sc 28%", "motion": "stretches Sc–O"}, {"frequency_cm-1": 339, "symmetry": "A", "relative_intensity": 37, "raman_active": true, "kinetic_energy": "O 73%, Sc 20%", "motion": "stretches Sc–O"}, {"frequency_cm-1": 346, "symmetry": "A", "relative_intensity": 3, "raman_active": true, "kinetic_energy": "O 69%, Sc 24%", "motion": "stretches Sc–O"}, {"frequency_cm-1": 350, "symmetry": "A", "relative_intensity": 49, "raman_active": true, "kinetic_energy": "O 67%, Sc 23%"}, {"frequency_cm-1": 351, "symmetry": "A", "relative_intensity": 100, "raman_active": true, "kinetic_energy": "O 79%, Sc 19%", "motion": "stretches Sc–O"}, {"frequency_cm-1": 355, "symmetry": "A", "relative_intensity": 8, "raman_active": true, "kinetic_energy": "O 74%, Sc 22%", "motion": "stretches Sc–O"}, {"frequency_cm-1": 357, "symmetry": "A", "relative_intensity": 67, "raman_active": true, "kinetic_energy": "O 60%, Sc 36%", "motion": "stretches Sc–O"}, {"frequency_cm-1": 363, "symmetry": "A", "relative_intensity": 15, "raman_active": true, "kinetic_energy": "O 49%, Sc 48%"}, {"frequency_cm-1": 369, "symmetry": "A", "relative_intensity": 29, "raman_active": true, "kinetic_energy": "O 61%, Sc 30%"}, {"frequency_cm-1": 371, "symmetry": "A", "relative_intensity": 19, "raman_active": true, "kinetic_energy": "O 56%, Sc 42%"}, {"frequency_cm-1": 376, "symmetry": "A", "relative_intensity": 22, "raman_active": true, "kinetic_energy": "O 73%, Sc 26%", "motion": "stretches Sc–O"}, {"frequency_cm-1": 379, "symmetry": "A", "relative_intensity": 49, "raman_active": true, "kinetic_energy": "O 65%, Sc 32%", "motion": "stretches Sc–O"}, {"frequency_cm-1": 381, "symmetry": "A", "relative_intensity": 22, "raman_active": true, "kinetic_energy": "O 59%, Sc 38%"}, {"frequency_cm-1": 383, "symmetry": "A", "relative_intensity": 64, "raman_active": true, "kinetic_energy": "O 55%, Sc 35%", "motion": "stretches Sc–O"}, {"frequency_cm-1": 387, "symmetry": "A", "relative_intensity": 6, "raman_active": true, "kinetic_energy": "O 64%, Sc 30%", "motion": "stretches Sc–O"}, {"frequency_cm-1": 388, "symmetry": "A", "relative_intensity": 2, "raman_active": true, "kinetic_energy": "O 61%, Sc 37%", "motion": "stretches Sc–O"}, {"frequency_cm-1": 395, "symmetry": "A", "relative_intensity": 37, "raman_active": true, "kinetic_energy": "O 50%, Sc 41%"}, {"frequency_cm-1": 399, "symmetry": "A", "relative_intensity": 5, "raman_active": true, "kinetic_energy": "O 67%, Sc 27%"}, {"frequency_cm-1": 403, "symmetry": "A", "relative_intensity": 32, "raman_active": true, "kinetic_energy": "O 60%, Sc 30%"}, {"frequency_cm-1": 404, "symmetry": "A", "relative_intensity": 14, "raman_active": true, "kinetic_energy": "O 76%, Sc 19%"}, {"frequency_cm-1": 409, "symmetry": "A", "relative_intensity": 4, "raman_active": true, "kinetic_energy": "O 87%", "motion": "stretches Sc–O"}, {"frequency_cm-1": 413, "symmetry": "A", "relative_intensity": 17, "raman_active": true, "kinetic_energy": "O 77%, Sc 19%", "motion": "stretches Sc–O"}, {"frequency_cm-1": 419, "symmetry": "A", "relative_intensity": 20, "raman_active": true, "kinetic_energy": "O 77%, Sc 21%", "motion": "stretches Sc–O"}, {"frequency_cm-1": 423, "symmetry": "A", "relative_intensity": 7, "raman_active": true, "kinetic_energy": "O 75%, Sc 23%", "motion": "stretches Sc–O"}, {"frequency_cm-1": 427, "symmetry": "A", "relative_intensity": 7, "raman_active": true, "kinetic_energy": "O 79%, Sc 18%", "motion": "stretches Sc–O"}, {"frequency_cm-1": 434, "symmetry": "A", "relative_intensity": 9, "raman_active": true, "kinetic_energy": "O 76%, Sc 20%"}, {"frequency_cm-1": 437, "symmetry": "A", "relative_intensity": 21, "raman_active": true, "kinetic_energy": "O 82%, Sc 17%", "motion": "stretches Sc–O"}, {"frequency_cm-1": 444, "symmetry": "A", "relative_intensity": 41, "raman_active": true, "kinetic_energy": "O 89%", "motion": "stretches Sc–O"}, {"frequency_cm-1": 445, "symmetry": "A", "relative_intensity": 67, "raman_active": true, "kinetic_energy": "O 85%", "motion": "stretches Sc–O"}, {"frequency_cm-1": 450, "symmetry": "A", "relative_intensity": 40, "raman_active": true, "kinetic_energy": "O 85%", "motion": "stretches Sc–O"}, {"frequency_cm-1": 454, "symmetry": "A", "relative_intensity": 0, "raman_active": true, "kinetic_energy": "O 81%, Sc 16%", "motion": "stretches Sc–O"}, {"frequency_cm-1": 458, "symmetry": "A", "relative_intensity": 5, "raman_active": true, "kinetic_energy": "O 87%", "motion": "stretches Sc–O"}, {"frequency_cm-1": 459, "symmetry": "A", "relative_intensity": 66, "raman_active": true, "kinetic_energy": "O 82%, Sc 16%", "motion": "stretches Sc–O"}, {"frequency_cm-1": 470, "symmetry": "A", "relative_intensity": 10, "raman_active": true, "kinetic_energy": "O 91%"}, {"frequency_cm-1": 471, "symmetry": "A", "relative_intensity": 5, "raman_active": true, "kinetic_energy": "O 88%", "motion": "stretches Sc–O"}, {"frequency_cm-1": 473, "symmetry": "A", "relative_intensity": 6, "raman_active": true, "kinetic_energy": "O 79%, Sc 17%", "motion": "stretches Sc–O"}, {"frequency_cm-1": 487, "symmetry": "A", "relative_intensity": 3, "raman_active": true, "kinetic_energy": "O 92%", "motion": "stretches Sc–O"}, {"frequency_cm-1": 498, "symmetry": "A", "relative_intensity": 3, "raman_active": true, "kinetic_energy": "O 93%", "motion": "stretches Sc–O"}, {"frequency_cm-1": 511, "symmetry": "A", "relative_intensity": 16, "raman_active": true, "kinetic_energy": "O 91%"}, {"frequency_cm-1": 524, "symmetry": "A", "relative_intensity": 0, "raman_active": true, "kinetic_energy": "O 97%", "motion": "stretches Sc–O"}, {"frequency_cm-1": 532, "symmetry": "A", "relative_intensity": 17, "raman_active": true, "kinetic_energy": "O 94%", "motion": "stretches Sc–O"}, {"frequency_cm-1": 544, "symmetry": "A", "relative_intensity": 4, "raman_active": true, "kinetic_energy": "O 95%", "motion": "stretches Sc–O"}, {"frequency_cm-1": 552, "symmetry": "A", "relative_intensity": 7, "raman_active": true, "kinetic_energy": "O 97%"}, {"frequency_cm-1": 555, "symmetry": "A", "relative_intensity": 1, "raman_active": true, "kinetic_energy": "O 98%", "motion": "stretches Sc–O"}, {"frequency_cm-1": 557, "symmetry": "A", "relative_intensity": 3, "raman_active": true, "kinetic_energy": "O 96%", "motion": "stretches Sc–O"}, {"frequency_cm-1": 566, "symmetry": "A", "relative_intensity": 0, "raman_active": true, "kinetic_energy": "O 98%", "motion": "stretches Sc–O and Nb–O"}, {"frequency_cm-1": 567, "symmetry": "A", "relative_intensity": 2, "raman_active": true, "kinetic_energy": "O 95%", "motion": "stretches Sc–O"}, {"frequency_cm-1": 577, "symmetry": "A", "relative_intensity": 4, "raman_active": true, "kinetic_energy": "O 94%"}, {"frequency_cm-1": 581, "symmetry": "A", "relative_intensity": 10, "raman_active": true, "kinetic_energy": "O 90%"}, {"frequency_cm-1": 586, "symmetry": "A", "relative_intensity": 3, "raman_active": true, "kinetic_energy": "O 94%", "motion": "stretches Sc–O"}, {"frequency_cm-1": 591, "symmetry": "A", "relative_intensity": 0, "raman_active": true, "kinetic_energy": "O 96%", "motion": "stretches Sc–O"}, {"frequency_cm-1": 604, "symmetry": "A", "relative_intensity": 11, "raman_active": true, "kinetic_energy": "O 96%", "motion": "stretches Sc–O"}, {"frequency_cm-1": 621, "symmetry": "A", "relative_intensity": 33, "raman_active": true, "kinetic_energy": "O 94%", "motion": "stretches Sc–O"}, {"frequency_cm-1": 624, "symmetry": "A", "relative_intensity": 21, "raman_active": true, "kinetic_energy": "O 94%", "motion": "stretches Sc–O"}, {"frequency_cm-1": 642, "symmetry": "A", "relative_intensity": 2, "raman_active": true, "kinetic_energy": "O 84%", "motion": "stretches Sc–O"}, {"frequency_cm-1": 646, "symmetry": "A", "relative_intensity": 33, "raman_active": true, "kinetic_energy": "O 93%", "motion": "stretches Sc–O"}, {"frequency_cm-1": 674, "symmetry": "A", "relative_intensity": 3, "raman_active": true, "kinetic_energy": "O 91%", "motion": "stretches Sc–O"}, {"frequency_cm-1": 689, "symmetry": "A", "relative_intensity": 0, "raman_active": true, "kinetic_energy": "O 90%", "motion": "stretches Sc–O"}, {"frequency_cm-1": 698, "symmetry": "A", "relative_intensity": 1, "raman_active": true, "kinetic_energy": "O 89%", "motion": "stretches Sc–O and Nb–O"}, {"frequency_cm-1": 713, "symmetry": "A", "relative_intensity": 1, "raman_active": true, "kinetic_energy": "O 89%", "motion": "stretches Sc–O"}, {"frequency_cm-1": 720, "symmetry": "A", "relative_intensity": 0, "raman_active": true, "kinetic_energy": "O 89%", "motion": "stretches Sc–O"}, {"frequency_cm-1": 753, "symmetry": "A", "relative_intensity": 0, "raman_active": true, "kinetic_energy": "O 94%", "motion": "stretches Nb–O and Sc–O"}, {"frequency_cm-1": 788, "symmetry": "A", "relative_intensity": 0, "raman_active": true, "kinetic_energy": "O 98%", "motion": "stretches Nb–O"}, {"frequency_cm-1": 807, "symmetry": "A", "relative_intensity": 1, "raman_active": true, "kinetic_energy": "O 97%", "motion": "stretches Nb–O and Sc–O"}]}, "structure": {"cell": {"a": 7.866, "b": 7.887, "c": 7.921, "alpha": 71.33, "beta": 72.25, "gamma": 72.31}, "sites": [["Sc", "1a", 0, 0, 0], ["Sc", "1a", 0.02, 0.7955, 0.6767], ["Sc", "1a", 0.1776, 0.3567, 0.8835], ["Sc", "1a", 0.2123, 0.1602, 0.5556], ["Sc", "1a", 0.3159, 0.971, 0.2177], ["Sc", "1a", 0.4994, 0.4954, 0.4864], ["Sc", "1a", 0.5347, 0.2833, 0.176], ["Sc", "1a", 0.6789, 0.8613, 0.3817], ["Sc", "1a", 0.7099, 0.6495, 0.0634], ["Sc", "1a", 0.8231, 0.4649, 0.7112], ["Sc", "1a", 0.8914, 0.1789, 0.3511], ["Nb", "1a", 0.0995, 0.5815, 0.2858], ["Nb", "1a", 0.3928, 0.6759, 0.8419], ["Nb", "1a", 0.6062, 0.0791, 0.7762], ["O", "1a", 0.0194, 0.2416, 0.7842], ["O", "1a", 0.0208, 0.3498, 0.4033], ["O", "1a", 0.0982, 0.1642, 0.1095], ["O", "1a", 0.1123, 0.9897, 0.4583], ["O", "1a", 0.1904, 0.8041, 0.1544], ["O", "1a", 0.2032, 0.8935, 0.7818], ["O", "1a", 0.2502, 0.5063, 0.0333], ["O", "1a", 0.2794, 0.5882, 0.6887], ["O", "1a", 0.3298, 0.4332, 0.3643], ["O", "1a", 0.3787, 0.2137, 0.6912], ["O", "1a", 0.4371, 0.0641, 0.3713], ["O", "1a", 0.4749, 0.1511, 0.0073], ["O", "1a", 0.52, 0.7443, 0.285], ["O", "1a", 0.5157, 0.8382, 0.8952], ["O", "1a", 0.588, 0.6626, 0.6169], ["O", "1a", 0.6056, 0.4887, 0.9466], ["O", "1a", 0.6918, 0.3027, 0.6441], ["O", "1a", 0.6911, 0.4024, 0.2686], ["O", "1a", 0.742, 0.9841, 0.5552], ["O", "1a", 0.7774, 0.0793, 0.1919], ["O", "1a", 0.8303, 0.9384, 0.8685], ["O", "1a", 0.8809, 0.7072, 0.1903], ["O", "1a", 0.9333, 0.5636, 0.8676], ["O", "1a", 0.9698, 0.6586, 0.5079]], "relaxed_in": "r²SCAN", "starting_structure": "a calculated one from the Materials Project"}, "ground_state": {"method": "r²SCAN", "program": "dft", "energy_above_hull_meV_per_atom": 8, "magnetic_order": "none"}, "notes_on_the_results": {"notes": ["The Born charges, as means over directions and each element's atoms, are 3.96 for Sc, 6.71 for Nb and −2.65 for O. A line's dipole needn't follow from the mean Born charges, since their principal values run from 3.13 to 4.72 for Sc and from −4.84 to −1.42 for O."]}, "run_times": {"this_property": ["r²SCAN DFPT Γ-point phonons, permittivity and Born charges with their ground state (38 atoms, 3×3×3 k-mesh, further k-points of its own for the field's response): 4.9 min on 16 vCPUs (AMD EPYC)."]}}